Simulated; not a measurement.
{"formula": "InSe3", "space_group": "P1", "property": "point defect", "of": {"defect": "I on Se's site", "site": ["Se", "1a", 0.5559, 0.9015, 0.8641]}, "method": {"name": "r²SCAN+rVV10 supercell at one k-point, searched from several starting structures in PBEsol, corrected for its size, and set against HSE06's band edges", "program": "VASP 6.6.1, with our DFT code for the band edges and the permittivity, and pydefect 0.10.1 for the correction"}, "notes": ["Only the nearest neighbours are listed, so longer bonds may be left out."], "caution": "Some of these results are doubtful; see the notes after them.", "values": {"host_band_gap_eV": 1.4, "stable_charges": [1, -1], "transition_levels": [{"charges": "+1/-1", "above_valence_band_eV": 0.91, "below_conduction_band_eV": 0.5}], "formation_energy_with_fermi_level_at_valence_band_top_eV": {"+1": 1.03, "0": 2.12, "-1": 2.84}, "formation_energy_with_fermi_level_in_mid_gap_eV": 1.73, "growth_for_these_energies": {"favours_the_defect": "most", "chemical_potentials_from_elements_at_0_K_eV": {"I": -1.06, "Se": 0.0}, "in_equilibrium_with": ["the phases into which the crystal would decompose, in its place", "I₂ gas at 1000 K and 1 bar", "elemental Se"]}, "capture_of_a_carrier": {"charge_before": -1, "captures": "hole", "zero_phonon_line_eV": 0.72, "relaxation_energy_eV": 0.4, "mean_phonon_energy_meV": 9, "huang_rhys_factor": 44.8, "classical_barrier_to_nonradiative_capture_eV": 0.07, "emission_peak_if_radiative_eV": null, "emission_width_at_300_K_eV": null}}, "structure": {"cell": {"a": 4.102, "b": 7.622, "c": 8.078, "alpha": 67.22, "beta": 84, "gamma": 81}, "sites": [["In", "1a", 0, 0, 0], ["In", "1a", 0.4339, 0.4613, 0.7293], ["Se", "1a", 0.2597, 0.8247, 0.5396], ["Se", "1a", 0.4144, 0.5359, 0.2465], ["Se", "1a", 0.4706, 0.2672, 0.5252], ["Se", "1a", 0.5559, 0.9015, 0.8641], ["Se", "1a", 0.9059, 0.3609, 0.9621], ["Se", "1a", 0.9793, 0.7258, 0.347]], "relaxed_in": "r²SCAN+rVV10", "starting_structure": "a calculated one from the Alexandria database"}, "ground_state": {"method": "r²SCAN+rVV10", "program": "our DFT code", "energy_above_hull_meV_per_atom": 85, "magnetic_order": "none"}, "notes_on_the_results": {"notes": ["Charges from +1 to −1 were calculated, in a supercell of 48 atoms whose images lie 10.9 Å apart. There, at one mean-value k-point, away from Γ, VASP relaxed 14 defect structures with PBEsol, and then, with r²SCAN+rVV10, the best at each charge that the defect held. A relaxation stops, often at its first step in the second functional, once it is predicted to gain under 4 meV more in the first or 8 meV in the second, and that gain is counted. One that runs out of steps may have up to 50 meV left. The size correction (after Kumagai and Oba) uses a static permittivity of 8.7 to 19.7 by axis. Of three sites it is on the one that is lowest at a charge of +1, by 0.21 and 0.24 eV in PBEsol. Its other charges were started only there, and on another site its levels may differ. Of the six sites that Se has, only three were calculated.", "Aligned by the mean electrostatic potential, HSE06's valence-band top lies 0.29 eV below r²SCAN+rVV10's, and its conduction-band bottom 0.21 eV above r²SCAN+rVV10's, whose gap is 0.90 eV with the supercell's settings. Unless it is said below, a deep level stays put while those edges move, so its depth changes by that edge's shift.", "The level (+1/−1) takes more than one electron at once (negative U), and there the charge 0 lies 0.19 eV higher.", "At a charge of +1, it has 2 In at 2.87 Å and 3 Se at 3.23 to 3.42 Å, where Se had 2 In at 2.56 Å and 3 Se at 3.06 to 3.33 Å. At a charge of −1, it has 1 In at 2.77 Å and 1 Se at 3.26 Å, where Se had 2 In at 2.56 Å and 1 Se at 3.06 Å (of which 1 In is now 3.51 Å away), and lies 0.5 Å off the site, and one In atom has moved 1.5 Å away from the defect's site.", "These energies put the crystal 85 meV per atom above its competing phases of other formulas, so it is taken as level with them, which narrows the chemical potentials' range or fixes them.", "At a charge of −1 the defect can capture a hole from the valence-band top, which frees 0.72 eV. The atoms then move, by 10.7 amu^½ Å in mass-weighted distance, and give 0.40 eV to phonons, so the emission peaks at 0.32 eV. Of that relaxation, 0.05 eV is the correction for the cell's size, mostly for the ions' polarisation beyond it. The motion and its forces are only those within the cell. By the forces that set off that motion, the phonons' mean energy is 9 meV, and so the Huang–Rhys factor is 45. That makes the band 0.14 eV wide at half its height in the cold, and 0.34 eV at 300 K. The two states' parabolas cross 0.07 eV up, which is the classical barrier to capture without light. Any error in HSE06's gap passes into these energies. This capture is at the level (0/−1), 0.72 eV above the valence-band top and 0.68 eV below the conduction-band bottom. That isn't among the levels above, since the state at a charge of 0 misses being stable by 0.19 eV where it comes nearest. In that state, with one unpaired electron and 66% of the atoms' spin on one In and three Se, it has 2 In at 2.83 to 3.02 Å and 3 Se at 3.24 to 3.42 Å, where Se had 2 In at 2.56 Å and 3 Se at 3.06 to 3.33 Å. Stiff modes rule the phonons' mean energy, so the Huang–Rhys factor is a lower bound. By these energies so much of what the capture frees goes to phonons that it would hardly give light, so its peak and width are only for information. In our tests in GaN, this method's emission peaks were 0.15 to 0.9 eV too low.", "Not every starting structure settled in the search for a distortion that traps an electron at a charge of +1, so a lower state at a charge of 0 may have been missed.", "I₂ is taken as no richer than at 1000 K and 1 bar, and all else is at 0 K. No growth is in equilibrium with so unstable a crystal. Its own atoms' chemical potentials are on average 0.08 eV higher than those that are used, and one element's may be many times that, which would shift the formation energies, but not the levels.", "The remaining notes are on the crystal's structure and ground state.", "Another structure of this formula, one from Alexandria in space group P1 too but with its atoms arranged differently, lies 22 meV per atom below the crystal.", "At its size, the gap in r²SCAN+rVV10 is typically 20 to 40% too narrow, by our tests, and can be under half the real one."], "on_the_method": {"known_error": "Twenty donors' levels were 0.15 eV from measured ones on average, but the seven deeper than 0.1 eV were 0.4 off and the worst 1.4; formation energies were 0.5 eV off for Schottky and Frenkel pairs, nearly all in halides, and a like calculation of neutral oxygen vacancies was 0.8 eV off."}}, "run_times": {"this_property": ["Our DFT code, r²SCAN single point (8 atoms, 48 k-points): 16 s on 4 vCPUs (AMD EPYC).", "Our DFT code, r²SCAN single point (8 atoms, 180 k-points): 14 s on 16 vCPUs (AMD EPYC).", "Our DFT code, r²SCAN single point with band energies (8 atoms, 96 k-points, bands at 298 k-points): 22 s on 16 vCPUs (AMD EPYC).", "Our DFT code, r²SCAN single point with band energies (8 atoms, 96 k-points, bands at 22 k-points): 32 s on 4 vCPUs (AMD EPYC).", "Our DFT code, HSE06 single point with band energies (8 atoms, 72 k-points, bands at 5 k-points): 6.3 min on 16 vCPUs (Intel Xeon).", "Our DFT code, r²SCAN single point with band energies (8 atoms, 96 k-points, bands at 4 k-points): 28 s on 4 vCPUs (Intel Xeon).", "Our DFT code, r²SCAN DFPT Γ-point phonons, permittivity and Born charges with their ground state (8 atoms, 96 k-points, further k-points of its own for the field's response): 4.1 min on 16 vCPUs (Intel Xeon).", "pydefect, finite-size charge corrections, 17 runs: 2 to 3 s each on 4 vCPUs, summing to 36 s.", "Its runs, timed or not, include those on the perfect crystal, and any on an element, but not those behind its hull of competing phases."]}}